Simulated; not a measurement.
{"formula": "Na6BiF12", "space_group": "P-1", "property": "effective masses", "method": {"name": "r²SCAN without spin–orbit coupling or phonons, as the bare bands' conductivity masses, averaged over each edge's carriers at 300 K", "program": "The DFT code and BoltzTraP2 26.3.1"}, "notes": ["A carrier's mass is the harmonic mean over directions.", "The distance to the next band is the least at one k-point, among the states within 0.1 eV of the edge.", "A density-of-states mass is that of one band with both spins which would hold as many carriers.", "The moments are held in their order, which a real crystal may have lost at 300 K. Another order, even of nearly the same energy, can halve or double a heavy mass.", "Values are capped at 50 mₑ. A heavier mass is only rough, and the interpolation's noise can make it far too light.", "Coordinates of k are in the reciprocal axes of the conventional cell.", "The remaining notes are on the crystal's structure and ground state.", "Where the moments lie on non-metals, the gap in r²SCAN can be far narrower than a hybrid functional's.", "r²SCAN can choose the wrong magnetic order, or give one to a crystal that really has none."], "caution": "Some of these results are doubtful; see the notes after them.", "values": {"electron_mass_mₑ": "over 50", "electron_masses_by_direction_mₑ": {"at 17° from [01−1]": "over 50", "at 16° from [111]": "over 50", "at 11° from [10−1]": "over 50"}, "electron_density_of_states_mass_mₑ": 17, "effective_density_of_conduction_states_at_300_K_per_cm3": 1.8e+21, "conduction_bottom_at": "zone-boundary point k = (0, 0, 0.5)", "distance_to_the_next_conduction_band_of_its_spin_eV": 0.36, "distance_to_the_conduction_bottom_of_the_other_spin_eV": 0.39, "hole_mass_mₑ": "over 50", "hole_masses_by_direction_mₑ": {"at 6° from [10−1]": 39, "at 18° from [1−11]": "over 50", "at 15° from b": "over 50"}, "hole_density_of_states_mass_mₑ": 22, "effective_density_of_valence_states_at_300_K_per_cm3": 2.6e+21, "valence_top_at": "zone-boundary point k = (0.5, 0, 0.5)", "distance_to_the_next_valence_band_of_its_spin_eV": 0.07, "distance_to_the_valence_top_of_the_other_spin_eV": 0.03}, "structure": {"cell": {"a": 6.238, "b": 6.371, "c": 7.016, "alpha": 72.4, "beta": 83.79, "gamma": 89.04}, "sites": [["Na", "2i", 0.1084, 0.3615, 0.3831], ["Na", "2i", 0.3528, 0.6293, 0.8422], ["Na", "2i", 0.4549, 0.746, 0.3556], ["Bi", "1a", 0, 0, 0], ["F", "2i", 0.024, 0.2837, 0.0661], ["F", "2i", 0.0694, 0.8616, 0.2842], ["F", "2i", 0.2357, 0.5113, 0.6054], ["F", "2i", 0.3127, 0.0127, 0.8955], ["F", "2i", 0.3541, 0.56, 0.1632], ["F", "2i", 0.4154, 0.1141, 0.4081]], "relaxed_in": "r²SCAN", "starting_structure": "a calculated one from the Alexandria database"}, "ground_state": {"method": "r²SCAN", "program": "dft", "energy_above_hull_meV_per_atom": 80, "magnetic_order": "ferromagnetic"}, "notes_on_the_results": {"notes": ["Electrons, whose edge lies at the zone-boundary point k = (0, 0, 0.5): 59 mₑ at 17° from [01−1], 320 at 16° from [111] and 520 at 11° from [10−1], with a harmonic mean of 140. Their density-of-states mass, that of one band with both spins which would hold as many carriers as all their valleys do, is 17.2 mₑ. At the edge's own wavevector, the next band of its spin lies 0.53 eV higher. Among the states within 0.1 eV of the edge, that vertical distance falls to about 0.36 eV. The other spin's edge lies about 0.39 eV higher.", "Holes, whose edge lies at the zone-boundary point k = (0.5, 0, 0.5): 38.9 mₑ at 6° from [10−1], 280 at 18° from [1−11] and 800 at 15° from b, with a harmonic mean of 98. Their density-of-states mass, that of one band with both spins which would hold as many carriers as all their valleys do, is 22.0 mₑ. At the edge's own wavevector, the next band of its spin lies 0.16 eV lower. Among the states within 0.1 eV of the edge, that vertical distance falls to about 0.07 eV. The other spin's edge lies about 0.03 eV lower.", "The gap of these bands, 1.20 eV, is well under HSE06's, 2.80, so their edges may be other states than the real ones, or have other shapes.", "The remaining notes are on the crystal's structure and ground state.", "The crystal's relaxation began in space group R-3 with 19 atoms in the primitive cell, and didn't keep that symmetry."], "on_the_method": {"known_error": "We have no test on magnets or on bands as narrow as its electrons' and holes', whose masses depend strongly on the functional, and whose real carriers often hop as small polarons."}}, "run_times": {"this_property": ["r²SCAN single point with band energies, 5 runs (19 atoms, 150 k-points, spin-polarised): from 15 s (bands at 47 k-points) to 79 s (bands at 320 k-points) on 16 vCPUs, summing to 3.7 min.", "BoltzTraP2, band interpolation and Boltzmann transport (19 atoms, 19 bands, 129 irreducible k-points): 9 s on 4 vCPUs (AMD EPYC).", "Together these used 59 vCPU-minutes."]}}